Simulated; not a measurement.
{"material": "amorphous Si₈₈H₁₂ at 2.258 g/cm³", "nominal_atomic_percent": {"H": 12.0, "Si": 88.0}, "how_its_cells_were_made": "Learned potentials (NEPs) cooled 6 melts of about 109 atoms (starting temperature 2000 to 2400 K) at 4.6 to 21 K/ps, at the stated density. Of several coolings of each, the amorphous one of lowest energy was annealed by the learned potential PET-MAD. The amorphous ones were 6 from NEP89. VASP, in r²SCAN+rVV10 without spin, then relaxed each glass's atoms at 0 K. Springs hindered gas molecules from forming while it was hot. The density is an input. So fast a quench leaves far more dangling bonds than a real film has, and the composition may really crystallise or unmix.", "cell": "Number 4 of 6. One cell's values scatter about the glass's.", "atoms_in_the_cell": {"H": 12, "Si": 94}, "structure": {"method": "A learned potential's quench, last relaxed in r²SCAN+rVV10 by our DFT code.", "cubic_cell_side_angstrom": 12.494, "positions_angstrom": {"H": [[2.65, 4.08, 4.79], [5.97, 4.5, 1.93], [1.83, 6.03, 5.84], [7.41, 5.16, 3.65], [6.84, 2.33, 5.15], [9.04, 3.3, 3.35], [10.17, 3.23, 5.22], [9.1, 7.87, 11.36], [6.31, 4.25, 5.42], [10.54, 1.7, 4.35], [4.04, 2.78, 3.88], [6.57, 6.09, 6.84]], "Si": [[12.34, 1.03, 1.31], [4.4, 6.76, 12.03], [4.11, 4.54, 7.59], [11.92, 7.46, 1.74], [12.0, 6.03, 12.3], [5.4, 10.42, 12.13], [8.77, 5.62, 9.39], [4.25, 10.56, 8.8], [6.41, 4.6, 6.87], [3.92, 4.46, 11.82], [10.0, 3.46, 2.21], [12.28, 10.16, 8.54], [12.16, 1.18, 7.03], [0.07, 0.28, 10.32], [9.49, 8.7, 10.18], [2.93, 0.98, 6.03], [1.07, 2.43, 12.38], [10.42, 4.24, 6.27], [2.61, 8.26, 12.02], [0.25, 10.79, 4.44], [6.26, 8.82, 10.6], [2.95, 4.64, 1.53], [7.32, 10.61, 6.78], [9.87, 0.78, 7.42], [6.08, 3.56, 11.52], [3.21, 3.73, 9.61], [6.7, 8.07, 4.59], [8.38, 7.17, 1.45], [6.68, 10.62, 9.03], [0.8, 7.33, 10.88], [3.5, 9.54, 5.29], [0.92, 4.12, 9.02], [8.93, 5.0, 0.86], [7.34, 1.21, 4.31], [11.95, 6.09, 3.68], [6.96, 3.69, 1.14], [1.64, 10.47, 2.58], [10.16, 11.09, 8.12], [10.47, 12.22, 11.29], [10.38, 11.18, 4.36], [4.36, 8.71, 7.3], [1.67, 8.3, 1.69], [8.65, 2.02, 9.14], [6.69, 8.35, 6.94], [12.33, 2.61, 10.45], [11.17, 10.25, 12.34], [4.08, 1.54, 9.81], [0.04, 8.14, 7.36], [10.29, 7.87, 6.61], [3.19, 0.08, 8.19], [10.04, 5.03, 11.31], [12.13, 3.9, 2.95], [8.66, 7.63, 8.26], [6.48, 1.56, 10.29], [10.1, 1.63, 0.66], [0.8, 0.48, 5.14], [4.08, 11.81, 4.84], [3.13, 1.25, 11.97], [1.46, 6.77, 4.58], [0.9, 12.17, 8.31], [0.45, 11.34, 0.87], [7.05, 10.12, 3.45], [6.71, 1.47, 2.01], [1.22, 8.92, 5.49], [8.09, 6.48, 3.71], [8.56, 3.95, 7.82], [6.37, 11.73, 5.0], [8.38, 0.06, 1.04], [9.07, 10.71, 2.49], [10.07, 2.7, 11.01], [5.25, 9.92, 1.97], [8.84, 10.94, 10.13], [2.56, 3.4, 6.11], [6.77, 5.56, 10.52], [3.45, 6.73, 8.13], [10.04, 8.87, 1.38], [7.05, 12.07, 11.56], [9.57, 0.79, 5.02], [4.35, 1.06, 1.49], [3.35, 10.26, 10.99], [0.73, 4.43, 0.96], [3.73, 11.58, 2.56], [6.7, 7.17, 12.26], [0.87, 1.92, 3.26], [4.58, 8.23, 3.53], [1.81, 11.88, 11.61], [1.16, 6.51, 8.76], [2.98, 6.68, 2.81], [10.08, 6.22, 5.02], [3.13, 2.61, 2.7], [5.05, 6.99, 9.82], [11.82, 9.06, 10.5], [0.26, 3.44, 6.92], [9.5, 10.0, 6.17]]}}, "density": {"method": "It's an input.", "g_per_cm3": 2.26}, "pressure": {"method": "The static pressure at that density, in r²SCAN+rVV10 by our DFT code.", "known_error": "It was within 1.5 GPa of VASP's in 19 films. It depends on the quench, and isn't a prediction of a deposited film's stress.", "gpa": 1.0}, "thermal_conductivity": {"method": "Calculated by the harmonic theory of Allen and Feldman, in r²SCAN+rVV10 without spin, by our plane-wave PAW DFT code. That relaxed the cell's atoms again at its volume, to 0.003 eV/Å, and found its force constants by perturbation theory, at 500 eV and the k-point (¼, ¼, ¼). They were interpolated to 4×4×4 wavevectors. The long-ranged forces of the Born charges are left out in this cell, where the filled and empty levels at that k-point, which may be a defect's, lie within 0.5 eV, and the levels there are smeared by 0.05 eV. A mode's diffusivity sums its couplings to the others by the heat flux, and we gave that sum's delta function a Gaussian's standard deviation of 1.1 meV, which is four spacings of the lower half of the modes. The modes have Bose–Einstein statistics, and the structure is frozen at every temperature. Anharmonicity, the long free paths of sound waves, any electrons' heat and a film's interfaces are left out.", "known_error": "It failed its check, and can read far too low. For 17 films of silicon nitride, silicon and carbon at room temperature, it gave a median 0.7 of the measured value, and 0.4 to 1.0 for eight in ten. It told them apart no better than one constant does. Hydrogenated silicon came out at a third of the measured value, and a bulk diamond-like carbon at under a tenth. Three carbon films read 0.8 to 1.5 at room temperature, and 0.4 to 0.9 at 100 K.", "cautions": ["Some of these results are doubtful; see the notes after them."], "at_300_k_w_per_m_k": 0.727, "along_x_y_and_z_at_300_k_w_per_m_k": [0.792, 0.763, 0.625], "by_temperature_w_per_m_k": {"100 K": 0.433, "150 K": 0.571, "200 K": 0.65, "250 K": 0.697, "300 K": 0.727, "400 K": 0.76, "500 K": 0.776, "600 K": 0.785}, "notes_on_the_results": {"cautions": ["In this cell, halving or doubling the Gaussian changes the value at 100 K by 14%."]}}, "run_times": ["r²SCAN+rVV10 relaxation, perturbation theory and Allen–Feldman sums in our DFT code (106 atoms): 1,378 s on 16 vCPUs (AMD EPYC)."]}